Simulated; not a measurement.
{"formula": "AgAlSeS", "space_group": "I2_12_12_1", "property": "band gap", "method": {"name": "HSE06, without phonons or spin–orbit coupling, but for the values that name the coupling", "program": "dft", "known_error": "In our tests on 80 compounds of Cu or Ag, HSE06 missed the measured gap by 0.35 eV on average, and was usually too narrow."}, "notes": ["HSE06's band edges were sought on its k-mesh, at points where the ground state's bands lie at or near their edges, and where its own levels pointed to a narrower gap. So a place that symmetry doesn't fix is usually taken from those bands, and is only rough.", "Coordinates of k are in the reciprocal axes of the conventional cell."], "values": {"band_gap_eV": 2.67, "gap_type": "indirect", "valence_top_at": "near k = (0, 0.62, 0)", "conduction_bottom_at": "Γ", "least_direct_gap_eV": 2.74, "least_direct_gap_at": "Γ", "band_gap_with_spin_orbit_eV": 2.64}, "structure": {"cell": {"a": 5.763, "b": 5.96, "c": 10.63}, "sites": [["Ag", "4c", 0, 0.25, 0.1068], ["Al", "4c", 0, 0.25, 0.6213], ["Se", "4a", 0.2801, 0, 0.25], ["S", "4b", 0.25, 0.5515, 0]], "relaxed_in": "r²SCAN", "starting_structure": "a calculated one from the Open Quantum Materials Database"}, "ground_state": {"method": "r²SCAN", "program": "dft", "energy_above_hull_meV_per_atom": 4, "band_gap_eV": 2.09, "magnetic_order": "none"}, "notes_on_the_results": {"notes": ["The gap with spin–orbit coupling is HSE06's, less the 0.03 eV that the coupling takes from the gap in r²SCAN on this structure."]}, "run_times": {"this_property": ["HSE06 single point with band energies (8 atoms, 4×4×4 k-mesh, bands at 3 k-points): 31 s on 16 vCPUs (AMD EPYC).", "r²SCAN+SOC single point with band energies (8 atoms, 72 k-points, with a search for the band edges over many further k-points): 20 s on 16 vCPUs (AMD EPYC).", "Together these used 14 vCPU-minutes.", "Of these, the runs added for a study of the band edges with spin–orbit coupling (methods run: r²SCAN+SOC) used 5.3 vCPU-minutes.", "A calculation may also rest on runs that weren't added for it."]}}